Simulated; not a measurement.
{"material": "amorphous Hf₆₃Ti₁₉Al₁₈ oxide", "family": "amorphous high-κ oxides", "design": {"base": "Hf", "second": "Al", "second_percent": 18, "third": "Ti", "third_percent": 19, "fourth": null, "fourth_percent": 0, "nitrogen": 0}, "nominal_atomic_percent": {"Al": 6.19, "Hf": 21.65, "O": 65.64, "Ti": 6.53}, "method": "One cell of this glass, which learned potentials quenched from the melt and DFT then relaxed. One cell's values scatter about the glass's. Springs kept the hot anions from pairing. So fast a quench leaves more disorder than a real glass has, and the composition may really crystallise or unmix. VASP then calculated the cells in r²SCAN+rVV10 at one k-point, without spin. A cell counts as relaxed if no force is over 0.15 eV/Å. A learned potential proposes how the ions follow a strain or a field, and directions in which it slides are pinned. That can leave one cell's modulus a fifth too high. The moduli are Voigt's averages, an upper bound. Neighbours are counted within 1.32 times the cation's usual distance to its three nearest anions, and their means are over the cations. The mean bond length averages each kind of bond's median. The formation energy is from the elements' crystals and molecules, whose runs had their own cutoff and k-meshes, with no correction. The electrons' responses are plain r²SCAN's. The spectrum is of independent electrons on a finer mesh, with the empty bands raised by HSE06's shift. Tauc's line is fitted where α is 30,000 to 200,000 per cm, and no gap is given where it ends well below the cells' lowest transitions. The index is at 633 nm, from ε∞ in a finite field, with that spectrum's dispersion.", "check_against_measurements": {"summary": "Against measurements on dense films and bulk glasses of oxides and oxynitrides, this method's mean error, and its root-mean-square error in a change, were: density 1% low and 5% (45 cases); Young's modulus 18% low and 21% (29 cases); index 1% high and 3% (34 cases); dielectric constant κ 3% low and 37% (76 cases); Tauc gap 13% low and 23% (31 cases, and 1 with no value). Over amorphous materials of all sorts, they were 1% high and 2% for 50 bond lengths, and 1% high and 13% for 53 coordination numbers. No formation energy or thermal conductivity was compared.", "properties": {"density": {"bar": "met", "least_change_taken_as_resolved": "12%"}, "Young's modulus": {"bar": "missed, with an error in a change of 21% (23% among films), against a bar of 11% and 64% for predicting no change", "least_change_taken_as_resolved": "26%"}, "refractive index": {"bar": "missed, with an error in a change of 4.1% among films, against a bar of 3.5% and 19% for predicting no change", "least_change_taken_as_resolved": "7%"}, "dielectric constant κ": {"bar": "missed, with an error in a change of 37% (45% among films), against a bar of 15% and 90% for predicting no change", "least_change_taken_as_resolved": "57%"}, "Tauc gap": {"bar": "missed, with an error in a change of 23%, against a bar of 9% and 39% for predicting no change", "least_change_taken_as_resolved": "26%"}, "mean bond length": {"bar": "missed, with an error in a change of 2.7% among films, against a bar of 2% and 22% for predicting no change", "least_change_taken_as_resolved": "4%"}, "mean coordination number": {"bar": "missed, with an error in a change of 13% (15% among films), against a bar of 10% and 69% for predicting no change", "least_change_taken_as_resolved": "17%"}}}, "atoms_in_the_cell": {"Al": 6, "Hf": 22, "O": 65, "Ti": 6}, "density_g_per_cm3": 7.586, "youngs_modulus_gpa": 132.09, "mean_coordination": 5.941, "mean_bond_length_angstrom": 2.035, "formation_energy_ev_per_atom": -3.566, "static_dielectric_constant": 21.758, "refractive_index": 2.08, "tauc_gap_ev": 4.449, "bulk_modulus_gpa": 141.347, "shear_modulus_gpa": 49.132, "electronic_dielectric_constant": 4.185, "hse06_gap_between_levels_at_gamma_ev": 4.442, "failures": [], "structure_from_the_learned_potential": {"cubic_cell_side_angstrom": 10.612, "positions_angstrom": {"Al": [[2.19, 8.488, 5.814], [2.016, 3.042, 5.032], [1.363, 5.396, 10.262], [3.99, 2.65, 2.656], [5.567, 10.523, 0.927], [9.626, 6.712, 8.272]], "Hf": [[2.102, 0.093, 2.031], [8.775, 6.175, 4.83], [9.014, 1.673, 8.014], [1.061, 3.695, 2.245], [4.245, 0.515, 5.265], [2.482, 7.331, 8.606], [0.217, 4.194, 7.526], [6.674, 6.555, 9.817], [4.32, 9.937, 8.325], [8.811, 4.337, 0.113], [5.719, 6.79, 6.727], [5.92, 5.485, 2.412], [10.197, 9.412, 6.934], [7.246, 9.824, 5.652], [3.209, 3.038, 7.74], [9.428, 0.865, 1.188], [3.713, 8.093, 0.976], [0.489, 7.192, 1.894], [9.937, 9.368, 3.896], [7.715, 9.663, 9.411], [7.573, 8.384, 2.027], [9.275, 2.418, 4.57]], "O": [[2.895, 1.893, 6.019], [2.436, 2.094, 1.975], [9.492, 8.412, 8.587], [9.883, 2.782, 6.495], [4.878, 5.329, 4.461], [2.189, 4.165, 0.578], [9.327, 4.439, 4.138], [4.086, 6.693, 2.479], [7.537, 10.417, 1.052], [3.812, 7.11, 7.165], [8.363, 1.641, 2.848], [1.147, 7.952, 7.184], [2.918, 5.263, 9.092], [3.349, 9.656, 6.406], [0.091, 0.206, 2.656], [4.982, 6.072, 0.298], [8.228, 10.353, 7.499], [1.461, 5.629, 2.811], [9.563, 3.425, 9.018], [4.819, 2.403, 4.245], [2.591, 7.166, 4.784], [5.595, 8.768, 1.588], [7.3, 2.519, 5.126], [4.548, 4.002, 1.656], [4.148, 8.166, 9.574], [1.429, 2.8, 8.61], [7.041, 5.378, 5.796], [2.814, 3.84, 3.683], [7.071, 3.489, 10.197], [7.444, 5.641, 1.013], [4.518, 3.197, 9.418], [5.013, 3.575, 6.78], [6.562, 7.955, 8.234], [6.155, 8.204, 5.5], [1.936, 8.596, 2.091], [6.61, 3.809, 3.183], [7.689, 8.086, 10.597], [10.52, 5.447, 0.785], [6.083, 0.264, 4.307], [1.898, 4.197, 6.382], [9.644, 8.618, 1.733], [9.961, 2.882, 1.224], [0.551, 5.909, 8.776], [5.36, 1.444, 1.903], [9.279, 0.339, 5.267], [7.18, 2.291, 7.778], [10.201, 7.264, 3.751], [0.223, 0.502, 7.871], [3.688, 10.175, 0.837], [0.862, 0.565, 0.209], [7.955, 9.438, 3.641], [3.166, 0.053, 3.699], [8.915, 8.352, 5.745], [5.591, 10.594, 6.839], [0.644, 2.613, 4.027], [6.052, 5.359, 8.313], [1.954, 7.03, 0.131], [7.328, 6.76, 3.311], [5.827, 10.408, 9.71], [9.671, 5.791, 6.733], [8.923, 0.704, 9.81], [8.523, 5.833, 9.312], [0.836, 9.456, 5.228], [2.213, 9.534, 8.925], [3.386, 1.102, 8.544]], "Ti": [[3.964, 4.512, 10.589], [1.569, 0.629, 9.13], [6.215, 3.512, 8.611], [5.984, 3.906, 5.204], [6.556, 1.799, 3.331], [3.144, 5.861, 3.8]]}}, "structure_relaxed_by_dft": {"cubic_cell_side_angstrom": 10.584, "positions_angstrom": {"Al": [[2.2, 8.416, 5.874], [2.031, 3.004, 5.01], [1.364, 5.349, 10.224], [3.981, 2.585, 2.646], [5.568, 10.451, 0.938], [9.572, 6.765, 8.234]], "Hf": [[2.087, 0.046, 2.01], [8.749, 6.135, 4.836], [9.035, 1.753, 8.042], [1.033, 3.616, 2.207], [4.232, 0.473, 5.248], [2.428, 7.317, 8.641], [0.258, 4.242, 7.478], [6.408, 6.857, 9.664], [4.505, 9.733, 8.265], [8.705, 4.542, 0.026], [5.392, 6.477, 6.307], [5.921, 5.451, 2.367], [10.168, 9.454, 6.879], [7.23, 9.714, 5.643], [3.211, 2.945, 7.725], [9.399, 0.897, 1.192], [3.719, 8.006, 1.036], [0.506, 7.13, 1.885], [9.919, 9.295, 3.86], [7.684, 9.733, 9.366], [7.609, 8.198, 1.971], [9.298, 2.368, 4.568]], "O": [[2.899, 1.854, 5.989], [2.427, 2.048, 1.946], [9.429, 8.474, 8.536], [9.917, 2.766, 6.484], [4.793, 5.352, 4.661], [2.195, 4.155, 0.607], [9.316, 4.38, 4.152], [4.092, 6.612, 2.545], [7.531, 10.381, 1.076], [3.71, 7.221, 7.146], [8.353, 1.634, 2.853], [1.099, 7.973, 7.228], [2.91, 5.255, 9.096], [3.343, 9.639, 6.391], [0.085, 0.18, 2.631], [4.966, 6.007, 0.343], [8.246, 10.461, 7.436], [1.411, 5.543, 2.837], [9.524, 3.562, 8.992], [4.846, 2.344, 4.237], [2.551, 7.097, 4.801], [5.636, 8.651, 1.544], [7.3, 2.372, 5.138], [4.554, 3.944, 1.664], [4.273, 7.982, 9.616], [1.432, 2.876, 8.602], [7.06, 5.204, 5.774], [2.851, 3.779, 3.665], [6.909, 3.785, 10.189], [7.427, 5.94, 1.053], [4.542, 3.202, 9.344], [4.992, 3.61, 6.772], [6.381, 8.41, 8.287], [6.106, 8.074, 5.562], [1.944, 8.53, 2.14], [6.581, 3.79, 3.221], [7.706, 8.136, 10.496], [10.474, 5.47, 0.738], [6.076, 0.16, 4.24], [1.924, 4.185, 6.328], [9.653, 8.539, 1.709], [9.91, 2.91, 1.202], [0.532, 5.946, 8.77], [5.328, 1.404, 1.901], [9.298, 0.277, 5.212], [7.221, 2.481, 7.805], [10.148, 7.187, 3.734], [0.285, 0.502, 7.904], [3.704, 10.067, 0.88], [0.897, 0.524, 0.199], [7.936, 9.278, 3.623], [3.174, 0.069, 3.659], [8.877, 8.297, 5.762], [5.631, 0.005, 6.767], [0.673, 2.55, 4.002], [5.931, 5.599, 8.15], [1.968, 6.98, 0.184], [7.254, 6.668, 3.41], [5.781, 10.506, 9.726], [9.651, 5.796, 6.717], [8.895, 0.827, 9.809], [8.341, 5.975, 9.205], [0.853, 9.362, 5.196], [2.353, 9.408, 8.983], [3.411, 1.026, 8.482]], "Ti": [[3.975, 4.463, 10.565], [1.668, 0.528, 9.118], [6.191, 3.711, 8.515], [6.059, 3.741, 5.186], [6.547, 1.682, 3.3], [3.07, 5.782, 3.812]]}}, "run_times": ["melt and quench on the learned potential PET-MAD-S 1.6 (with VASP's single points, to correct its pressure), 6 runs (96 to 102 atoms): 5,588 to 12,072 s each on 4 vCPUs (AMD EPYC).", "r²SCAN+rVV10 relaxation in VASP, 6 runs (96 to 102 atoms): 594 to 2,069 s each on 16 vCPUs (AMD EPYC, Intel Xeon).", "r²SCAN response to a field in VASP, 4 runs (96 to 102 atoms): 815 to 1,773 s each on 16 vCPUs (AMD EPYC, Intel Xeon).", "r²SCAN+rVV10 force constants in VASP, 4 runs (96 to 102 atoms): 577 to 1,248 s each on 16 vCPUs (AMD EPYC, Intel Xeon).", "r²SCAN+rVV10 elastic constants in VASP, 6 runs (96 to 102 atoms): 870 to 1,799 s each on 16 vCPUs (AMD EPYC, Intel Xeon).", "HSE06 levels in VASP, 4 runs (96 to 102 atoms): 182 to 347 s each on 16 vCPUs (AMD EPYC, Intel Xeon).", "r²SCAN optical spectrum in VASP, 4 runs (96 to 102 atoms): 507 to 1,001 s each on 16 vCPUs (AMD EPYC, Intel Xeon)."]}